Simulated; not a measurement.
{"material": "amorphous SiO₂/largely crystalline HfO₂ with an oxide layer of 75% Ti and 25% Pr", "family": "dipole layers between amorphous silica and largely crystalline hafnia", "design": {"dopant": "Ti", "codopant": "Pr", "share": 25}, "added_cations_1e14_per_cm2": {"Pr": 1.81, "Ti": 5.44}, "method": "Learned potentials made this structure. NEP89 quenched the two films, and PET-MAD relaxed them, and then, with every mass set to 25 u, melted the middle of the stack at 5000 K, held it at 3200 K for 4.5 ps, cooled it to 1400 K in 9 ps and then to 100 K, and relaxed it. r²SCAN in our DFT code at 500 eV (PAW, Γ point, dipole correction) then relaxed it for up to 12 steps, towards 0.12 eV/Å. Atoms tagged 0 stayed where the potentials put them, and those tagged 2 moved as one body. The undoped stacks' and crystalline oxides' values were calculated beforehand in our DFT code, with the same PAW files. A threshold shift is the vacuum step of a blank, which is the same stack with a layer of HfO₂, less this stack's. The learned potential is poor for open 4f shells, so it melted La in place of Pr, and only the DFT relaxation tells the two apart. There Pr is trivalent, with its 4f electrons held in the core, so their levels are left out of the gap.", "check_against_measurements": "This method missed its check: for six elements, differences between mean shifts were 0.32 V off, where 0.25 was allowed and predicting no change gives 0.44. That supports a large change's direction, and not its size. The other quantities are unchecked. No measured shift was compared for Pr. Measured with Ti alone, in other stacks: about +0.25 V for 1 nm of its oxide (Maeng et al., Applied Physics Letters 96, 082905, 2010).", "limits": "There is no silicon channel, gate metal or fixed charge, and the layer was put at the interface by hand. The potentials have no explicit long-range electrostatics. PET-MAD's energies favour large dipoles more than r²SCAN's do, so it probably exaggerates differences between layers. The slab's free faces can set its gap. The melt's height is fixed by an assumed volume for each oxide, which the added thickness mostly repeats.", "note": "This is one small glass. Its step scatters from glass to glass by 0.6 to 1.2 V, depending on the layer, so only the mean of many is a prediction. A state's shares are as our DFT code divides it among the atoms, and another division would give other shares.", "caution": "Some of these results are doubtful; see the notes after them.", "zero_of_the_shifts": "The blank only adds HfO₂ to HfO₂, which should shift nothing, yet its vacuum step lies 0.26 ± 0.05 V from that of the stack with no layer, for an unknown cause. So the zero of these shifts is unsure by about that much, and those from the blank were mostly more negative than the measured ones. This layer's mean shift is negative from the blank and positive from the stack with no layer, so the calculation doesn't show which way it moves a threshold.", "threshold_shift_of_all_cells_V": {"mean": -0.144, "standard_error": 0.068, "cells": 127, "mean_from_the_stack_with_no_layer": 0.122}, "r2SCAN": {"vacuum_step_hafnia_less_silica_eV": -1.223, "slab_gap_eV": 3.293, "highest_filled_state_shares": {"Si": 0.0, "O": 0.94, "Hf": 0.04, "Ti": 0.02, "Pr": 0.0}, "lowest_empty_state_shares": {"Si": 0.0, "O": 0.19, "Hf": 0.04, "Ti": 0.77, "Pr": 0.0}, "threshold_shift_V": -0.869, "largest_force_left_eV_per_angstrom": 0.12, "dopants": {"Pr": {"effective_coordination_number": 5.82, "oxygen_bond_angstrom": 2.421, "share_of_its_oxygens_on_Si": 0.33, "share_of_its_oxygens_on_Hf": 0.58}, "Ti": {"effective_coordination_number": 4.31, "oxygen_bond_angstrom": 1.897, "share_of_its_oxygens_on_Si": 0.12, "share_of_its_oxygens_on_Hf": 0.72}}, "Si_O_Si_bridges": 44, "oxygens_on_one_Si": 8, "O_O_bonds": 0}, "structure_from_the_learned_potentials": {"cell_angstrom": [10.5, 10.5, 29.0], "elements": "Si O Si Si Si O O O O Si O O Si O O O O O Si O O Si O O Si Si O Si O Si O O O O Si O O Si O Si O O O Si Si O Si Si Si O Si O O O Si O O O O O O O O Si O O O O O Si O O O Hf Hf Hf Hf Hf Hf O Hf O Hf O O O O O Hf Hf O O O O Hf O O O Hf O O O O O Hf O O O O Hf Hf Hf Hf O O O O O O O O Hf O Hf O O O Hf O O O O Hf O O O O Hf O Hf O O Hf O O O O O O O O O Ti Ti O O O O Ti O Pr O Ti Ti Ti O Pr", "tags": "11110110001110111110001100100110001001000111100100111100011001000011011112122121111121212221122221111212121121221211221111211221112211222222122211111111111111111111111", "positions_angstrom": [[9.143, 9.868, 10.92], [8.252, 1.065, 13.862], [7.432, 10.233, 13.466], [2.679, 7.91, 9.288], [8.864, 7.868, 6.37], [6.894, 2.156, 11.955], [1.978, 7.444, 10.666], [5.533, 2.681, 6.708], [7.373, 4.471, 6.068], [2.384, 2.802, 8.923], [10.325, 1.997, 15.477], [9.29, 3.834, 10.225], [5.649, 6.694, 11.118], [10.433, 10.126, 8.599], [3.362, 9.396, 9.429], [8.817, 0.707, 9.961], [8.993, 8.455, 10.144], [3.221, 1.623, 9.644], [7.906, 7.513, 9.426], [9.747, 3.645, 5.419], [7.304, 3.575, 8.512], [9.928, 2.061, 5.799], [6.077, 8.104, 16.591], [1.665, 0.976, 13.022], [4.35, 5.27, 8.828], [6.373, 3.944, 7.218], [9.713, 2.471, 12.195], [0.784, 9.171, 7.586], [3.167, 4.187, 8.708], [1.505, 5.243, 13.262], [0.813, 4.53, 11.981], [6.188, 0.344, 5.689], [8.029, 0.079, 7.534], [1.421, 7.861, 8.272], [0.042, 3.391, 11.109], [2.064, 2.247, 7.46], [4.922, 0.519, 8.041], [5.516, 1.25, 12.086], [10.311, 8.581, 6.449], [8.949, 4.845, 6.2], [3.718, 6.763, 8.907], [9.812, 7.449, 16.225], [3.539, 8.605, 15.037], [8.522, 4.538, 9.05], [4.167, 0.33, 9.457], [1.906, 10.106, 6.903], [2.13, 1.106, 6.327], [8.227, 2.392, 12.906], [5.07, 1.144, 6.541], [5.334, 5.141, 7.559], [2.821, 7.603, 12.015], [4.406, 7.702, 11.679], [5.2, 0.482, 10.686], [8.1, 5.938, 9.688], [7.746, 10.481, 5.928], [3.649, 1.097, 5.743], [9.071, 6.394, 5.695], [5.149, 5.34, 10.275], [6.372, 6.36, 12.499], [9.815, 1.931, 7.428], [0.899, 1.515, 5.328], [2.246, 8.9, 12.751], [9.45, 4.824, 7.757], [9.256, 0.728, 8.367], [8.181, 7.773, 7.855], [7.981, 8.925, 5.489], [2.726, 6.242, 12.898], [4.291, 2.058, 12.755], [8.751, 1.072, 5.211], [1.05, 9.999, 12.956], [6.419, 7.712, 10.057], [1.119, 2.922, 9.97], [1.796, 6.288, 20.027], [7.176, 9.077, 23.359], [5.482, 7.417, 18.425], [8.926, 6.493, 22.26], [5.423, 1.241, 22.258], [2.143, 2.209, 18.29], [5.424, 6.491, 22.262], [5.481, 8.932, 19.769], [4.022, 4.661, 19.696], [6.597, 0.586, 17.827], [2.866, 2.093, 14.147], [7.649, 8.775, 18.371], [1.922, 10.372, 23.729], [1.46, 8.976, 16.731], [0.179, 5.084, 21.781], [5.836, 3.814, 19.759], [0.175, 9.08, 23.36], [1.924, 6.491, 22.265], [0.171, 10.334, 21.776], [1.629, 3.592, 16.894], [8.873, 3.794, 19.561], [3.672, 10.329, 21.774], [0.175, 3.828, 23.362], [7.176, 2.354, 21.97], [1.922, 2.678, 23.786], [5.248, 6.282, 20.187], [8.92, 7.093, 18.113], [5.097, 0.226, 15.955], [10.481, 5.712, 18.007], [8.926, 7.929, 23.787], [7.337, 9.188, 14.677], [5.424, 10.37, 23.731], [7.044, 10.358, 19.657], [0.176, 7.61, 21.97], [8.907, 10.256, 16.484], [1.92, 3.697, 19.656], [8.922, 10.37, 23.735], [3.776, 10.088, 19.671], [8.926, 1.242, 22.26], [3.675, 9.078, 23.358], [0.289, 10.218, 19.603], [1.924, 7.931, 23.789], [5.384, 0.939, 20.194], [7.974, 3.658, 13.875], [7.176, 10.328, 21.774], [3.674, 7.604, 21.973], [6.589, 2.864, 16.622], [7.106, 6.064, 18.397], [3.958, 3.347, 17.986], [3.316, 4.714, 16.413], [0.174, 2.362, 21.967], [6.688, 4.284, 15.307], [2.034, 9.026, 19.783], [7.175, 7.604, 21.971], [8.921, 5.12, 23.732], [1.843, 7.516, 18.369], [8.985, 6.295, 20.126], [3.696, 8.585, 17.976], [5.424, 2.678, 23.784], [3.671, 5.077, 21.778], [0.163, 4.797, 19.752], [1.949, 1.03, 20.102], [7.172, 5.078, 21.776], [3.674, 2.355, 21.971], [5.422, 5.119, 23.734], [3.673, 3.826, 23.362], [8.926, 2.679, 23.788], [1.922, 1.243, 22.256], [4.999, 5.44, 15.39], [5.425, 7.929, 23.785], [7.175, 3.826, 23.36], [1.924, 5.121, 23.741], [3.642, 0.794, 18.023], [4.188, 2.842, 15.566], [1.967, 6.414, 16.341], [0.575, 0.878, 17.914], [0.46, 6.123, 14.131], [0.36, 9.52, 14.386], [0.072, 9.943, 11.658], [2.342, 0.746, 15.626], [7.154, 9.727, 16.616], [0.817, 7.746, 15.421], [8.943, 0.541, 20.055], [10.377, 8.371, 18.806], [5.864, 0.04, 13.133], [2.12, 4.059, 14.24], [7.361, 4.789, 19.806], [8.076, 5.319, 16.074], [5.495, 7.6, 14.302], [8.03, 9.701, 12.076], [3.366, 9.777, 16.282], [0.087, 0.401, 16.03], [5.149, 1.806, 16.945], [3.871, 5.934, 18.071], [10.178, 4.43, 15.794]]}, "structure_after_r2SCAN": {"cell_angstrom": [10.5, 10.5, 29.0], "elements": "Si O Si Si Si O O O O Si O O Si O O O O O Si O O Si O O Si Si O Si O Si O O O O Si O O Si O Si O O O Si Si O Si Si Si O Si O O O Si O O O O O O O O Si O O O O O Si O O O Hf Hf Hf Hf Hf Hf O Hf O Hf O O O O O Hf Hf O O O O Hf O O O Hf O O O O O Hf O O O O Hf Hf Hf Hf O O O O O O O O Hf O Hf O O O Hf O O O O Hf O O O O Hf O Hf O O Hf O O O O O O O O O Ti Ti O O O O Ti O Pr O Ti Ti Ti O Pr", "tags": "11110110001110111110001100100110001001000111100100111100011001000011011112122121111121212221122221111212121121221211221111211221112211222222122211111111111111111111111", "positions_angstrom": [[9.223, 9.842, 10.899], [8.297, 1.052, 13.933], [7.526, 10.204, 13.481], [2.689, 7.919, 9.284], [8.864, 7.868, 6.37], [6.941, 2.154, 12.029], [2.034, 7.414, 10.668], [5.533, 2.681, 6.708], [7.373, 4.471, 6.068], [2.384, 2.802, 8.923], [10.726, 1.902, 15.365], [9.282, 3.8, 10.227], [5.726, 6.669, 11.077], [10.433, 10.126, 8.599], [3.369, 9.407, 9.447], [8.858, 0.697, 9.971], [9.017, 8.432, 10.138], [3.245, 1.639, 9.651], [7.927, 7.503, 9.419], [9.747, 3.645, 5.419], [7.304, 3.575, 8.512], [9.928, 2.061, 5.799], [6.501, 7.768, 16.573], [1.782, 0.805, 12.953], [4.35, 5.27, 8.828], [6.373, 3.944, 7.218], [9.749, 2.395, 12.18], [0.784, 9.171, 7.586], [3.167, 4.187, 8.708], [1.643, 5.099, 13.159], [0.877, 4.432, 11.911], [6.188, 0.344, 5.689], [8.029, 0.079, 7.534], [1.421, 7.861, 8.272], [0.043, 3.319, 11.075], [2.064, 2.247, 7.46], [4.922, 0.519, 8.041], [5.584, 1.202, 12.106], [10.311, 8.581, 6.449], [8.949, 4.845, 6.2], [3.718, 6.763, 8.907], [10.047, 7.264, 16.153], [3.781, 8.327, 14.977], [8.528, 4.528, 9.054], [4.188, 0.341, 9.47], [1.906, 10.106, 6.903], [2.13, 1.106, 6.327], [8.294, 2.363, 12.954], [5.07, 1.144, 6.541], [5.334, 5.141, 7.559], [2.928, 7.475, 11.994], [4.501, 7.652, 11.689], [5.25, 0.488, 10.68], [8.119, 5.929, 9.693], [7.746, 10.481, 5.928], [3.649, 1.097, 5.743], [9.071, 6.394, 5.695], [5.174, 5.327, 10.256], [6.539, 6.342, 12.403], [9.815, 1.931, 7.428], [0.899, 1.515, 5.328], [2.311, 8.7, 12.81], [9.45, 4.824, 7.757], [9.256, 0.728, 8.367], [8.181, 7.773, 7.855], [7.981, 8.925, 5.489], [2.89, 6.035, 12.747], [4.332, 1.964, 12.772], [8.751, 1.072, 5.211], [1.142, 9.842, 12.906], [6.428, 7.711, 9.999], [1.085, 2.857, 9.911], [2.123, 6.028, 20.0], [7.477, 8.795, 23.298], [5.689, 7.143, 18.351], [9.227, 6.21, 22.199], [5.724, 0.959, 22.197], [2.436, 1.971, 18.301], [5.725, 6.208, 22.2], [5.788, 8.674, 19.66], [4.282, 4.42, 19.661], [6.848, 0.228, 17.682], [2.901, 1.926, 14.138], [8.086, 8.545, 18.345], [2.224, 10.09, 23.668], [1.718, 8.715, 16.658], [0.48, 4.802, 21.72], [6.119, 3.58, 19.734], [0.476, 8.797, 23.299], [2.225, 6.209, 22.204], [0.472, 10.051, 21.715], [1.927, 3.401, 16.934], [9.202, 3.536, 19.446], [3.974, 10.046, 21.713], [0.476, 3.545, 23.301], [7.477, 2.072, 21.909], [2.223, 2.395, 23.724], [5.455, 6.055, 20.132], [9.159, 6.766, 18.025], [5.143, 0.067, 15.811], [10.908, 5.585, 17.998], [9.227, 7.646, 23.726], [7.498, 9.093, 14.638], [5.725, 10.087, 23.67], [7.338, 10.109, 19.574], [0.477, 7.328, 21.909], [9.276, 10.083, 16.419], [2.207, 3.438, 19.672], [9.224, 10.088, 23.674], [4.066, 9.817, 19.598], [9.227, 0.96, 22.199], [3.976, 8.795, 23.297], [0.569, 9.95, 19.528], [2.225, 7.649, 23.728], [5.679, 0.672, 20.113], [8.156, 3.65, 13.935], [7.478, 10.045, 21.713], [3.975, 7.321, 21.912], [6.768, 2.64, 16.588], [7.327, 5.819, 18.442], [4.241, 3.092, 17.98], [3.598, 4.507, 16.381], [0.475, 2.079, 21.906], [7.109, 4.2, 15.538], [2.317, 8.762, 19.694], [7.476, 7.322, 21.91], [9.222, 4.837, 23.671], [2.035, 7.237, 18.318], [9.294, 6.006, 20.058], [3.97, 8.336, 17.872], [5.726, 2.395, 23.723], [3.972, 4.794, 21.717], [0.467, 4.556, 19.707], [2.249, 0.755, 20.052], [7.473, 4.796, 21.715], [3.975, 2.072, 21.91], [5.724, 4.836, 23.673], [3.974, 3.544, 23.301], [9.227, 2.396, 23.726], [2.223, 0.961, 22.195], [5.374, 5.234, 15.437], [5.726, 7.646, 23.724], [7.476, 3.543, 23.299], [2.225, 4.838, 23.68], [3.887, 0.534, 17.955], [4.26, 2.615, 15.557], [2.198, 6.128, 16.191], [0.875, 0.661, 17.866], [0.641, 6.017, 14.032], [0.481, 9.387, 14.353], [0.181, 9.818, 11.599], [2.475, 0.464, 15.557], [7.621, 9.425, 16.614], [1.02, 7.598, 15.322], [9.237, 0.292, 19.995], [10.657, 8.106, 18.737], [5.962, -0.028, 13.119], [2.209, 3.906, 14.153], [7.665, 4.497, 19.76], [8.565, 5.108, 16.415], [5.765, 7.426, 14.3], [8.157, 9.727, 12.093], [3.579, 9.51, 16.227], [0.448, 0.3, 15.957], [5.304, 1.562, 16.825], [4.109, 5.685, 18.014], [10.67, 4.368, 15.786]]}, "notes_on_the_results": {"known_limit": "Where our DFT code holds a lanthanide's 4f shell in the core, it uses pslibrary's PAW files with an added f projector. That projector was set by agreement with VASP, so a repeat in VASP isn't wholly independent. "}, "run_times": ["melt and quench of 2 cells with the learned potential PET-MAD, 64 runs (167 atoms): 2,218 to 6,392 s each on 4 vCPUs (AMD EPYC, Intel Xeon).", "r²SCAN relaxation in our DFT code, 128 runs (167 atoms): 130 to 1,013 s each on 16 vCPUs (AMD EPYC, Intel Xeon).", "HSE06 single point in our DFT code, 4 runs (167 atoms): 500 to 757 s each on 16 vCPUs (AMD EPYC)."]}